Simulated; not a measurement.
{"formula": "K2Te", "space_group": "Fm-3m", "property": "band gap under pressure", "method": {"name": "r²SCAN+rVV10, from cells of slightly less and more volume with the shape and atoms relaxed, at 0 K", "program": "dft", "known_error": "In our tests of r²SCAN on nine mostly stiff crystals without moments, the gap's dE/d ln V was on average 1.0 eV from the measured one and its dE/dP 7 meV per GPa, though a soft crystal's error per GPa can be many times that."}, "notes": ["The slopes leave out spin–orbit coupling, which can change them.", "The remaining notes are on the crystal's structure and ground state.", "The gap in r²SCAN+rVV10 is typically 20 to 30% too narrow, by our tests.", "With spin–orbit coupling a gap in r²SCAN+rVV10 is usually too narrow, so it needn't be nearer the real one than the gap without."], "values": {"gap_slope_with_pressure_meV_per_GPa": 154, "gap_slope_with_log_volume_eV": -2.34, "least_direct_gap_slope_with_log_volume_eV": -2.74, "hydrostatic_bulk_modulus_GPa": 15.1}, "structure": {"cell": {"a": 8.12}, "sites": [["K", "8c", 0.25, 0.25, 0.25], ["Te", "4a", 0, 0, 0]], "relaxed_in": "r²SCAN+rVV10", "starting_structure": "a measured one from the Crystallography Open Database"}, "ground_state": {"method": "r²SCAN+rVV10", "program": "dft", "energy_above_hull_meV_per_atom": 0, "band_gap_eV": 2.54, "band_gap_with_spin_orbit_eV": 2.33, "magnetic_order": "none"}, "notes_on_the_results": {"notes": ["With 2% less and more volume (steps of 0.02 in ln V), and the shape and atoms relaxed, the pressure changes by +0.32 and −0.29 GPa, which is a bulk modulus of 15.1 GPa.", "The r²SCAN+rVV10 gap changes by +47 meV when squeezed and by −47 meV when stretched, so dE/d ln V is −2.34 eV and dE/dP is 154.5 meV per GPa.", "The least direct gap changes by +55 meV when squeezed and by −54 meV when stretched, so its dE/d ln V is −2.74 eV and its dE/dP is 180.8 meV per GPa."]}, "run_times": {"this_property": ["r²SCAN+rVV10 relaxation in a fixed cell, 3 runs (3 atoms, 7×7×7 k-mesh, 1 step): 7 s each on 4 vCPUs (AMD EPYC), summing to 21 s.", "r²SCAN+rVV10 single point with band energies, 3 runs (3 atoms, 4×4×4 k-mesh, bands at 23 k-points): 5 s each on 4 vCPUs (AMD EPYC), summing to 15 s.", "Together these used 2.4 vCPU-minutes."]}}